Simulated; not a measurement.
{"material": "rutile TiO₂ with 2 Sc for Ti and 1 O vacancy in 24 formula units, in the lowest arrangement found, stress-free", "wanted": "its permittivity, soft modes and gap, as a capacitor's dielectric", "series": ["rutile TiO₂ with 2 M for Ti and 1 O vacancy in 24 formula units, in the lowest arrangement found, stress-free: M changes", "rutile TiO₂ with n times 2 Sc for Ti and 1 O vacancy, in the lowest arrangement found, stress-free: the share changes"], "method": "Plane-wave PAW DFT in VASP 6.6.1 (a patched build, r10), at 0 K and without spin, in a neutral periodic cell, Ti₂₂Sc₂O₄₇. It has a cutoff of 600 eV, mostly the GW potentials, a correction for Pulay stress, and 4 k-points, moved a quarter of a step off Γ. The learned potential PET-MAD relaxed all 100 distinct arrangements of the added and missing atoms. It then searched for distortions from 222 shaken starts, and PBEsol relaxed its lowest 8 minima and went on from the lowest. The arrangements had two searches, of which the second and longer favoured symmetric ones, and replaced the first only if PBEsol put it 3 meV per formula unit lower. As the cell repeats, its added Sc atoms form endless rows of sites under 4.7 Å apart. Each functional relaxed the atoms and the lattice itself, and went on downhill wherever a vibration at Γ was unstable, alone or with a strain, whose stiffness was taken from the learned potential. So only distortions with this cell's period were tried. Force constants are by central differences: along all 210 directions in PBEsol, and along the soft and polar ones (26 in r²SCAN+rVV10 and 29 in the LDA) in the others, with PBEsol's between the rest. Optical permittivities and Born charges are by perturbation theory, which VASP doesn't have for meta-GGAs. So each permittivity that is labelled r²SCAN+rVV10 has that functional's structure and forces, but PBEsol's optical part and Born charges on that structure. For fields of 1 MV/cm, the atoms are relaxed at fixed strain under the field's forces on their zero-field Born charges, with the symmetry that the field leaves. Gaps are on a finer mesh through Γ. A hybrid's is for the r²SCAN+rVV10 structure, as PBEsol's gap there plus the hybrid's change from it on a coarse mesh. The dielectric-dependent hybrid is PBE0 with its share of exact exchange set to 1 over PBEsol's mean optical permittivity there.", "definitions": "Permittivities are relative and at fixed strain, for one domain with classical ions at 0 K, and have no part from moving walls, hopping defects or carriers. a, b and c are the conventional axes of the ideal rutile structure, as this cell deforms them. Where it shears them, values along a, b and c are along the three perpendicular directions that lie nearest to them. A mean is a third of the trace. A numerical range is for every force constant being 0.1 eV/Å² stiffer or softer, and a permittivity is given as over a value where a direction that carries a dipole is too flat to resolve. The permittivity between two fields is the change in electric displacement over the change in field, each applied to the relaxed cell. An axis's soft mode is the lowest transverse vibration that gives at least a tenth of the ions' permittivity along it, or else the one that gives most. Where several give about a tenth, a slight change in the forces can change which that is. A negative frequency is an imaginary one. A polar distortion is one that allows a polarisation which the ions on their ideal sites wouldn't, and may be only a dopant's off-centring. Shifts are from the nearest ideal sites, less the anions' mean shift. Their polarisation has no part from the electrons, and includes that of the atoms that move around a dopant or vacancy, which isn't ferroelectricity. Space groups hold within 0.012 Å, and coordinations are Hoppe's effective ones. A cell's framework is the bonds of the cations on Ti's sites, up to 1.3 times each one's mean length. The cell counts as its phase while it keeps most of the ideal framework's bonds, gains few others, and keeps roughly its shape, so it may be tilted, distorted, or rebuilt around a dopant.", "known_errors": ["Against measurements, where the first method is judged by marks that were set beforehand. In these checks alone, a cell with any polar distortion counts as having a 1/ε of 0, since none of the measured crystals is ferroelectric.", "1/ε of rutile, anatase, SnO₂ and GeO₂ at room temperature, in r²SCAN+rVV10, PBEsol and the LDA: 7 values are off by a mean 27%, 31% and 21%, or with signs −23%, −31% and −19% (mark 20%). That misses.", "1/ε of rutile, titanates and BaZrO₃ under 50 K, in r²SCAN+rVV10, PBEsol and the LDA: 6 values are off by a mean 32%, 49% and 31%, or with signs −27%, −49% and −2.7% (mark 20%). That misses.", "1/ε between undoped oxides or their axes, in r²SCAN+rVV10, PBEsol and the LDA: 20 changes are off by 23%, 24% and 26% of their mean size (mark 50%); the sign is right in 20, 20 and 20 of 20 (mark 80%). That passes. Scored again afterwards, with each polar cell's own permittivity: 20 changes are off by 24%, 26% and 26% of their mean size; the sign is right in 20, 19 and 20 of 20.", "1/ε with doping or alloying, in rutile, perovskites and MgO, where Al in rutile has only a sign, in r²SCAN+rVV10, PBEsol and the LDA: 7 changes are off by 132%, 122% and 136% of their mean size (mark 50%); the sign is right in 8, 5 and 7 of 10 (mark 80%). That misses. Scored again afterwards, with each polar cell's own permittivity: 7 changes are off by 62%, 72% and 63% of their mean size; the sign is right in 8, 6 and 7 of 10.", "SrTiO₃'s permittivity between ±1 MV/cm at room temperature, from a fit that is probably extrapolated, and which of two directions in rutile a field lowers more, in r²SCAN+rVV10, PBEsol and the LDA: 1 value is off by 39%, 54% and 17%, or with signs 39%, 54% and 17% (mark 30%); the sign is right in 1, 1 and 1 of 1 (mark 100%). That misses.", "Undoped oxides' soft modes at room temperature, in r²SCAN+rVV10, PBEsol and the LDA: 11 values are off by a mean 17%, 27% and 15%, or with signs −14%, −27% and −9% (mark 15%). That misses.", "Undoped oxides' lattice constants at room temperature, in r²SCAN+rVV10, PBEsol and the LDA: 12 values are off by a mean 0.2%, 0.3% and 1.2%, or with signs −0.2%, −0.3% and −1.2% (mark 0.5%). That passes.", "Undoped oxides' optical permittivity, which for the first method is PBEsol's on its structure, in r²SCAN+rVV10, PBEsol and the LDA: 7 values are off by a mean 15%, 16% and 15%, or with signs 15%, 16% and 15% (mark 10%). That misses.", "Undoped oxides' gaps, mostly optical ones, in HSE06, the dielectric-dependent hybrid, r²SCAN+rVV10, PBEsol and the LDA: 18 values are off by a mean 8%, 6%, 29%, 42% and 40%, or with signs −2.6%, 3.0%, −29%, −42% and −40% (mark 10%); 11 changes are off by 38%, 20%, 38%, 48% and 43% of their mean size (mark 50%); the sign is right in 10, 11, 10, 9 and 10 of 11 (mark 80%). That passes.", "Undoped rutile TiO₂ is much too soft here. Its permittivity in r²SCAN+rVV10 is about 270 along a and 440 along c, against a measured 90 and 167 at room temperature, and 115 and 251 at 4 K (Samara and Peercy). So it probably turns polar too readily with strain or dopants. In PBEsol even the stress-free crystal distorts, by its vibration at (½, ½, ¼), which the real one doesn't.", "A ferroelectric cell's permittivity is that of one frozen domain. So a dopant or strain that makes it more polar can lower it here, and yet raise it at room temperature, by bringing the Curie point nearer. No such permittivity has a check against measurements.", "A finer k-mesh moved a soft mode's force constant by up to 0.1 eV/Å² in rutile, anatase and SrTiO₃, which is about 3% of a permittivity of 100, and 30% of one of 1,000. Equivalent axes can differ by as much. Four cases were repeated whole on finer meshes, which moved their gaps by under 1%.", "In the first 63 repeats in Quantum ESPRESSO, with other potentials, PBEsol's 1/ε differed by a median 3%. Soft crystals differed more: KTaO₃'s permittivity was about 330 here and 2,500 there, and BaO's 109 and 75.", "A doped cell is one arrangement, and not an average over them. So the arrangement, and the cell's shape, can decide the sign of a change, and of a trend with the share.", "The learned potential slightly favours polar forms. Of the first 135 cells that were searched again from another seed, two ended lower, by 1 and 4 meV per formula unit. "], "doubts": ["Some of these results are doubtful; see the notes after them."], "mean_static_permittivity": {"PBEsol": 409, "LDA": 204}, "principal_static_permittivities": {"PBEsol": [139, 239, 850], "LDA": [104, 202, 307]}, "optical_permittivity_along_a_b_c": {"PBEsol": [6.63, 6.61, 7.88], "LDA": [6.8, 6.8, 8.01]}, "along c (the most polarisable axis in PBEsol)": {"static_permittivity's_numerical_range": {"PBEsol": [540, 2890], "LDA": [252, 324]}, "permittivity_between_fields_of_±1_MV_per_cm": {"PBEsol": 301, "LDA": 234}, "polarisation_gained_in_each_field_uC_per_cm2": {"PBEsol": [28.92, 24.17], "LDA": [22.2, 19.06]}, "energy_stored_in_each_field_J_per_cm3": {"PBEsol": [10.77, 8.81], "LDA": [9.85, 8.33]}}, "soft_mode_along_a_b_c_per_cm": {"PBEsol": [28, 28, 28], "LDA": [37, 37, 76]}, "its_share_of_the_ions'_permittivity": {"PBEsol": [0.28, 0.27, 0.55], "LDA": [0.48, 0.44, 0.13]}, "the_cell's_lowest_and_highest_optical_vibration_per_cm": {"PBEsol": [28, 846]}, "gap_eV": {"PBEsol": 2.08, "LDA": 2.04, "HSE06": 3.63, "dielectric-dependent hybrid": 3.35}, "dielectric-dependent_hybrid's_share_of_exact_exchange": 0.141, "space_group": {"r²SCAN+rVV10": "P1, whose arrangement is itself polar", "PBEsol": "P1, whose arrangement is itself polar", "LDA": "P1, whose arrangement is itself polar"}, "a_b_c_A": {"PBEsol": [4.61, 4.611, 2.973], "LDA": [4.564, 4.565, 2.952]}, "angles_deg": {"PBEsol": [90.0, 90.0, 91.2], "LDA": [90.0, 90.0, 91.0]}, "volume_per_formula_unit_A3": {"PBEsol": 31.59, "LDA": 30.74}, "mean_polar_shift_of_Ti_along_a_b_c_A": {"PBEsol": [0.002, -0.008, -0.005], "LDA": [0.001, -0.007, -0.002]}, "polarisation_of_the_ions'_shifts_by_formal_charges_uC_per_cm2": {"PBEsol": 2.0, "LDA": 1.6}, "changes": {"from": "rutile TiO₂, stress-free", "1000 over the mean static permittivity": {"PBEsol": 0.3, "LDA": 0.8, "methods_agree_on_the_sign": "too close to tell"}, "the permittivity between fields of ±1 MV/cm along the most polarisable axis": {"PBEsol": -114.0, "LDA": -38.0, "methods_agree_on_the_sign": "yes"}, "the gap, in eV": {"PBEsol": 0.21, "LDA": 0.2, "HSE06": 0.23, "dielectric-dependent hybrid": 0.35, "methods_agree_on_the_sign": "yes"}}, "notes_on_the_results": {"doubts": ["In PBEsol a vibration that carries a dipole is so soft that the static permittivity along c (the most polarisable axis in PBEsol) is uncertain by more than 20%.", "In r²SCAN+rVV10, PBEsol and the LDA the cell is polar, so its permittivity may be a frozen ferroelectric's, and far from that at room temperature."]}, "run_times": ["a search with the learned potential PET-MAD, 2 runs (71 atoms): 828 to 839 s each on 16 vCPUs (AMD EPYC).", "a search with the learned potential PET-MAD, 2 runs (71 atoms): 885 to 1,087 s each on 32 vCPUs (AMD EPYC).", "PBEsol relaxation in VASP, 37 runs (71 atoms): 555 to 1,438 s each on 32 vCPUs (AMD EPYC, Intel Xeon).", "PBEsol forces on displaced atoms in VASP, 56 runs (71 atoms): 1,841 to 4,564 s each on 32 vCPUs (AMD EPYC, Intel Xeon).", "r²SCAN+rVV10 relaxation in VASP, 3 runs (71 atoms): 1,998 to 3,519 s each on 32 vCPUs (AMD EPYC, Intel Xeon).", "PBEsol permittivity and Born charges by perturbation theory in VASP, 3 runs (71 atoms): 4,799 to 7,288 s each on 32 vCPUs (AMD EPYC, Intel Xeon).", "r²SCAN+rVV10 forces on displaced atoms in VASP, 23 runs (71 atoms): 1,671 to 3,063 s each on 32 vCPUs (AMD EPYC, Intel Xeon).", "r²SCAN+rVV10 relaxation under constant forces in VASP, 9 runs (71 atoms): 2,061 to 4,739 s each on 32 vCPUs (AMD EPYC, Intel Xeon).", "r²SCAN+rVV10 levels on a fine mesh in VASP (71 atoms): 4,036 s on 32 vCPUs (AMD EPYC).", "PBEsol relaxation under constant forces in VASP, 9 runs (71 atoms): 903 to 1,455 s each on 32 vCPUs (AMD EPYC, Intel Xeon).", "PBEsol levels on a fine mesh in VASP, 3 runs (71 atoms): 1,892 to 3,038 s each on 32 vCPUs (AMD EPYC).", "LDA relaxation in VASP, 5 runs (71 atoms): 646 to 1,263 s each on 32 vCPUs (AMD EPYC, Intel Xeon).", "LDA forces on displaced atoms in VASP, 13 runs (71 atoms): 527 to 2,953 s each on 32 vCPUs (AMD EPYC, Intel Xeon).", "LDA permittivity and Born charges by perturbation theory in VASP (71 atoms): 5,754 s on 32 vCPUs (AMD EPYC).", "LDA relaxation under constant forces in VASP, 8 runs (71 atoms): 505 to 1,408 s each on 32 vCPUs (AMD EPYC, Intel Xeon).", "LDA levels on a fine mesh in VASP (71 atoms): 2,569 s on 32 vCPUs (AMD EPYC).", "HSE06 single point in VASP, 2 runs (71 atoms): 3,682 to 5,610 s each on 32 vCPUs (AMD EPYC).", "dielectric-dependent hybrid single point in VASP (71 atoms): 4,696 s on 32 vCPUs (AMD EPYC)."]}